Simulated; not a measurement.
{"material": "ZrNiGa", "space_group": "P-62m (189)", "method": "Plane-wave PAW DFT in our DFT code, on a perfect, fully ordered crystal, which may really be disordered, or stable only at another pressure or temperature. The main method, r²SCAN, relaxed it at 0 K within its space group, and searched its primitive cell for a lower electronic or magnetic state. Its Fermi surface is in r²SCAN, PBEsol, LAK (the meta-GGA of Lebeda, Aschebrock and Kümmel), HSE06 and r²SCAN with spin–orbit coupling, all from that structure and any moments, with no further search. Spin–orbit coupling is left out unless it's named. The interpolated bands were cut into sheets at a row of energies, for a thermal mean at 295 K, and Chambers's formula was summed over the electrons' semiclassical orbits on them, without magnetic breakdown. Except in any section on phonons, the scattering isn't calculated. Every state is assumed to have either the same mean free path λ or the same relaxation time, whose size then cancels from the weak-field Hall coefficient. The Hall tensors for assumed scattering in r²SCAN, PBEsol, LAK, HSE06 and r²SCAN with spin–orbit coupling, at 295 and 0 K, and any bands' parts of them, come instead from further runs, in which our own code summed the weak-field limit of Chambers's formula over the sheets' triangles, with no orbits. Those sheets were cut at the usual accuracy.", "definitions": "The Hall tensor R is that of E = (R B) × J, and is negative for electrons. Its mean is a third of its trace. The Hall density is 1/|eR|, from that mean, and counts the carriers only for a single round pocket. ρλ is the resistivity times an equal path, and its mean is that of the mean conductivity. The Hall mobility is the size of the mean R over the mean resistivity, so in an anisotropic metal it mixes directions. It's left out where the anisotropy is extreme, or puts it above the mobility for every choice of axes. The ballistic conductance is per area of the named plane. x lies along a, y in the plane of a and b, and z at right angles to both.", "tests": "Our tests, as shares of a Hall tensor's largest component (or of 0.5e-10 m³/C, if that is more), for assumed scattering: in the main method, finer meshes and sheets moved about 4,000 metals' tensors at 0 K by a median 0.3%, about one in 100 by over 10%, and the worst by 56%. Our own sum over the triangles stands in for the orbits where the usual sheets failed, where ρλ differs over tenfold between directions, or where the tensors at 0 and 295 K lie very far apart. In PBEsol, VASP with BoltzTraP2 repeated 131 cells of up to 8 atoms within a median 2.5% for equal paths and 5% for equal times, though a tenth were over about 20% off, and the worst 73%. The finer settings moved the mean transverse magnetoresistance at 100 T nm by a median 0.3% of itself and up to 20%, where it's over 0.001%. HSE06's k-mesh is twice as coarse as the others', and neither it nor the phonons' meshes were tested.", "lab_check": "Our Hall coefficients missed their lab check, which was fixed beforehand for equal paths. In 15 nonmagnetic compounds at room temperature, two of them silicides and none an aluminide, the main method's differed from the measured ones by a median 59%, with one sign wrong, and 5 of 14 elements' signs were wrong too. For equal times the compounds' differed by 57%, with no sign wrong. With the phonons' own scattering they differed by 39%, with no sign wrong, in the 14 that gave a value. Most of the measurements are of films or were read off figures, and three doubtful ones were left out. Other studies of three of our worst misses, which we looked for only afterwards, differ from those used by up to tenfold and lie nearer to ours, so these figures may overstate our errors up to twofold.", "series": ["Crystals in P-62m with 3 Ga, 3 Zr and 1+2 X in the primitive cell: Hall coefficients"], "doubts": ["Some of these results are doubtful; see the notes after them."], "with_the_phonons'_scattering": "Its phonons weren't calculated, so its stability is unchecked too.", "Hall_coefficient_at_295_K_for_assumed_scattering_1e-10_m3_C": {"r²SCAN": {"equal_mean_free_paths": {"field along a": -0.552, "field along c": 45.8, "mean": 14.9}, "equal_relaxation_times": {"field along a": -1.61, "field along c": 24.0, "mean": 6.92}}, "PBEsol": {"equal_mean_free_paths": {"field along a": -1.76, "field along c": 53.2, "mean": 16.6}, "equal_relaxation_times": {"field along a": -2.53, "field along c": 28.9, "mean": 7.96}}, "LAK": {"equal_mean_free_paths": {"field along a": -0.202, "field along c": 34.3, "mean": 11.3}, "equal_relaxation_times": {"field along a": -0.734, "field along c": 19.1, "mean": 5.87}}, "HSE06": {"equal_mean_free_paths": {"field along a": -0.612, "field along c": 49.3, "mean": 16.0}, "equal_relaxation_times": {"field along a": -1.36, "field along c": 27.4, "mean": 8.21}}, "r²SCAN with spin–orbit coupling": {"equal_mean_free_paths": {"field along a": -0.568, "field along c": 47.8, "mean": 15.6}, "equal_relaxation_times": {"field along a": -1.61, "field along c": 24.8, "mean": 7.19}}}, "its_mean_for_equal_paths": {"sign": "All 5 methods with a value have it positive, though they share that assumption.", "range_across_methods_1e-10_m3_C": 5.3, "as_percent_of_their_mean_size": 36.0}, "from_that_mean": {"r²SCAN": {"sign": "as of holes", "Hall_density_1e22_per_cm3": 0.419, "Hall_density_per_atom": 0.0651}, "PBEsol": {"sign": "as of holes", "Hall_density_1e22_per_cm3": 0.377, "Hall_density_per_atom": 0.0586}, "LAK": {"sign": "as of holes", "Hall_density_1e22_per_cm3": 0.553, "Hall_density_per_atom": 0.086}, "HSE06": {"sign": "as of holes", "Hall_density_1e22_per_cm3": 0.389, "Hall_density_per_atom": 0.0605}, "r²SCAN with spin–orbit coupling": {"sign": "as of holes", "Hall_density_1e22_per_cm3": 0.401, "Hall_density_per_atom": 0.0624}}, "by_band_in_r²SCAN_for_equal_paths": {"about": "The bands near the Fermi level, upwards in energy, but for those with next to no part. Two that a screw axis sticks together on a face of the zone count as one.", "bands": [{"percent_of_the_conductivity": 0.0, "part_of_the_mean_Hall_coefficient_1e-10_m3_C": 0.356}, {"percent_of_the_conductivity": 0.1, "part_of_the_mean_Hall_coefficient_1e-10_m3_C": 0.569}, {"percent_of_the_conductivity": 32.5, "part_of_the_mean_Hall_coefficient_1e-10_m3_C": 0.52}, {"percent_of_the_conductivity": 32.3, "part_of_the_mean_Hall_coefficient_1e-10_m3_C": -0.146}, {"percent_of_the_conductivity": 35.1, "part_of_the_mean_Hall_coefficient_1e-10_m3_C": 13.6}]}, "magnetoresistance": {"about": "The rise of the resistivity in a field, in % and to no finer than 0.001, for equal paths. It depends only on the field times the path. A mean is over fields and currents along x, y and z. These values have no lab check.", "transverse_mean": {"r²SCAN": {"100 T nm": 0.56, "1000 T nm": 34.0}, "PBEsol": {"100 T nm": 0.52, "1000 T nm": 27.0}, "LAK": {"100 T nm": 0.56, "1000 T nm": 37.0}, "HSE06": {"100 T nm": 0.53, "1000 T nm": 34.0}, "r²SCAN with spin–orbit coupling": {"100 T nm": 0.57, "1000 T nm": 34.0}}, "longitudinal_mean": {"r²SCAN": {"100 T nm": 0.33, "1000 T nm": 19.0}, "PBEsol": {"100 T nm": 0.3, "1000 T nm": 17.0}, "LAK": {"100 T nm": 0.35, "1000 T nm": 20.0}, "HSE06": {"100 T nm": 0.32, "1000 T nm": 19.0}, "r²SCAN with spin–orbit coupling": {"100 T nm": 0.33, "1000 T nm": 19.0}}, "in_r²SCAN_at_100_T_nm": {"field along x": {"current along x": 0.49, "current along y": 1.4, "current along z": 0.004}, "field along y": {"current along x": 1.4, "current along y": 0.5, "current along z": 0.004}, "field along z": {"current along x": 0.24, "current along y": 0.24, "current along z": 0.0}}}, "Fermi_surface": {"r²SCAN": {"rho_lambda_1e-16_ohm_m2": {"along a": 224.0, "along c": 9.06, "mean": 25.1}, "mean_speed_1e5_m_s": 4.24, "ballistic_conductance_1e15_S_m2": {"(0001)": 0.573, "(10-10)": 0.0843, "(11-20)": 0.0853, "(10-11)": 0.495}}, "PBEsol": {"rho_lambda_1e-16_ohm_m2": {"along a": 151.0, "along c": 9.23, "mean": 24.7}, "mean_speed_1e5_m_s": 3.73, "ballistic_conductance_1e15_S_m2": {"(0001)": 0.57, "(10-10)": 0.102, "(11-20)": 0.103, "(10-11)": 0.494}}, "LAK": {"rho_lambda_1e-16_ohm_m2": {"along a": 317.0, "along c": 8.96, "mean": 25.5}, "mean_speed_1e5_m_s": 4.5, "ballistic_conductance_1e15_S_m2": {"(0001)": 0.573, "(10-10)": 0.0719, "(11-20)": 0.0728, "(10-11)": 0.495}}, "HSE06": {"rho_lambda_1e-16_ohm_m2": {"along a": 244.0, "along c": 9.03, "mean": 25.2}, "mean_speed_1e5_m_s": 5.34, "ballistic_conductance_1e15_S_m2": {"(0001)": 0.573, "(10-10)": 0.0787, "(11-20)": 0.0789, "(10-11)": 0.495}}, "r²SCAN with spin–orbit coupling": {"rho_lambda_1e-16_ohm_m2": {"along a": 224.0, "along c": 9.06, "mean": 25.1}, "mean_speed_1e5_m_s": 4.24, "ballistic_conductance_1e15_S_m2": {"(0001)": 0.573, "(10-10)": 0.0843, "(11-20)": 0.0852, "(10-11)": 0.495}}}, "at_0_K": {"Hall_coefficient_1e-10_m3_C": {"r²SCAN": {"equal_mean_free_paths": {"field along a": -0.451, "field along c": 38.2, "mean": 12.4}, "equal_relaxation_times": {"field along a": -1.47, "field along c": 22.2, "mean": 6.41}}}, "largest_change_of_a_component_with_finer_meshes_and_sheets_in_r²SCAN": {"equal_mean_free_paths": {"1e-10_m3_C": 0.29, "percent_of_the_largest_component": 0.8}, "equal_relaxation_times": {"1e-10_m3_C": 0.21, "percent_of_the_largest_component": 1.0}}}, "copper_calculated_likewise": {"Hall_coefficient_at_295_K_1e-10_m3_C": {"with_the_phonons'_scattering": {"r²SCAN": -0.399, "PBEsol": -0.389, "RPBE": -0.477}, "equal_mean_free_paths": {"r²SCAN": -0.357, "PBEsol": -0.358, "LAK": -0.35, "HSE06": -0.375}, "equal_relaxation_times": {"r²SCAN": -0.452, "PBEsol": -0.453, "LAK": -0.444, "HSE06": -0.472}}, "transverse_magnetoresistance_at_100_T_nm_percent": {"r²SCAN": 0.027, "PBEsol": 0.027, "LAK": 0.027, "HSE06": 0.028}}, "structure_in_r²SCAN": {"conventional_cell": {"lengths_A": [6.8455, 6.8455, 3.4473], "angles_deg": [90.0, 90.0, 120.0]}, "primitive_vectors_A": [[6.8455, 0.0, 0.0], [-3.4227, 5.9284, 0.0], [0.0, 0.0, 3.4473]], "fractional_sites": [["Zr", 0.4035, 0.0, 0.0], ["Zr", 0.0, 0.4035, 0.0], ["Zr", 0.5965, 0.5965, 0.0], ["Ni", 0.0, 0.0, 0.0], ["Ni", 0.3333, 0.6667, 0.5], ["Ni", 0.6667, 0.3333, 0.5], ["Ga", 0.7418, 0.0, 0.5], ["Ga", 0.0, 0.7418, 0.5], ["Ga", 0.2582, 0.2582, 0.5]]}, "notes_on_the_results": {"doubts": ["In HSE06 the program warned of a possible lower state, with a gap or unpaired spins, though true metals can get that warning too. None was searched for.", "In r²SCAN its ρλ differs 25-fold between directions, so a polycrystal's Hall coefficient can lie far from this mean.", "In r²SCAN, LAK, HSE06 and r²SCAN with spin–orbit coupling it conducts so poorly in some direction that the Hall components with the current or the Hall voltage along it, and so their mean, may be numerically unsure."]}, "run_times": ["r²SCAN relaxation of the crystal, with a search for lower electronic states, in our DFT code (9 atoms): 152 s on 32 vCPUs (Intel Xeon).", "r²SCAN Fermi sheets at 295 K, with their orbits in a magnetic field, in our DFT code (9 atoms): 38 s on 16 vCPUs (Intel Xeon).", "r²SCAN Fermi sheets at 0 K, with their orbits in a magnetic field, in our DFT code, 2 runs (9 atoms): 32 to 43 s each on 16 vCPUs (Intel Xeon).", "PBEsol Fermi sheets at 295 K, with their orbits in a magnetic field, in our DFT code (9 atoms): 45 s on 16 vCPUs (AMD EPYC).", "LAK Fermi sheets at 295 K, with their orbits in a magnetic field, in our DFT code (9 atoms): 34 s on 16 vCPUs (AMD EPYC).", "HSE06 Fermi sheets at 295 K, with their orbits in a magnetic field, in our DFT code (9 atoms): 120 s on 16 vCPUs (Intel Xeon).", "r²SCAN with spin–orbit coupling Fermi sheets at 295 K, with their orbits in a magnetic field, in our DFT code (9 atoms): 88 s on 16 vCPUs (AMD EPYC).", "r²SCAN Fermi sheets at 295 K, for the sum over their triangles, in our DFT code (9 atoms): 61 s on 16 vCPUs (Intel Xeon).", "PBEsol Fermi sheets at 295 K, for the sum over their triangles, in our DFT code (9 atoms): 117 s on 16 vCPUs (AMD EPYC).", "LAK Fermi sheets at 295 K, for the sum over their triangles, in our DFT code (9 atoms): 52 s on 16 vCPUs (AMD EPYC).", "HSE06 Fermi sheets at 295 K, for the sum over their triangles, in our DFT code (9 atoms): 168 s on 16 vCPUs (AMD EPYC).", "r²SCAN with spin–orbit coupling Fermi sheets at 295 K, for the sum over their triangles, in our DFT code (9 atoms): 133 s on 16 vCPUs (AMD EPYC).", "r²SCAN Fermi sheets at 0 K, for the sum over their triangles, in our DFT code (9 atoms): 34 s on 16 vCPUs (AMD EPYC)."]}